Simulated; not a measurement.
{"formula": "ScTa4Ru5", "space_group": "P4/mmm", "property": "plasma frequency and Fermi velocity", "method": {"name": "r²SCAN", "program": "The DFT code and BoltzTraP2 26.3.1", "known_error": "In our tests on 28 metals, its plasma frequencies missed the measured ones by 13% in the median and were mostly too high, most of all in the magnets Fe and FeSn, at 1.7 and 2.6 times the measured."}, "notes": ["BoltzTraP2 interpolated the bands from 840 irreducible k-points. The sums over the Fermi surface are at 300 K, without spin–orbit coupling. The plasma frequency is Drude's, unscreened. All electrons are taken to have one mean free path λ, which isn't calculated. Correlations that make electrons heavier are left out.", "These are the figures of the magnetic order that is given, and can change much with that order.", "The remaining notes are on the crystal's structure and ground state.", "The magnetic orders were compared without spin–orbit coupling, which is strong on Ru, and can change which is lowest."], "caution": "The crystal's structure or ground state is in some doubt; see the notes after the results.", "structure": {"cell": {"a": 3.171, "c": 15.774}, "sites": [["Sc", "1a", 0, 0, 0], ["Ta", "2g", 0, 0, 0.2009], ["Ta", "2g", 0, 0, 0.4006], ["Ru", "1d", 0.5, 0.5, 0.5], ["Ru", "2h", 0.5, 0.5, 0.1065], ["Ru", "2h", 0.5, 0.5, 0.3025]], "relaxed_in": "r²SCAN", "starting_structure": "a calculated one from the Alexandria database"}, "values": {"plasma_frequency_eV": 4.19, "rms_fermi_velocity_1e5_m_per_s": 3.79, "resistivity_times_mean_free_path_1e-16_ohm_m2": 12.0, "lowest_plasma_frequency_eV": 2.64, "highest_plasma_frequency_eV": 4.78, "resistivity_times_mean_free_path_along_best_axis_1e-16_ohm_m2": 9.27, "resistivity_times_mean_free_path_along_worst_axis_1e-16_ohm_m2": 28.9, "spin_polarisation_of_current_percent": 13}, "ground_state": {"method": "r²SCAN", "program": "dft", "energy_above_hull_meV_per_atom": 58, "magnetic_order": "ferromagnetic", "kind_of_order_is_decided_in_this_method": false}, "notes_on_the_results": {"notes": ["The plasma frequency is 4.78 eV in the ab plane and 2.64 along c, with a root mean square of 4.19.", "The resistivity times λ is 9.27 × 10⁻¹⁶ Ω m² in the ab plane and 28.9 along c, with a harmonic mean of 12.0.", "The mean plasma frequency is 3.15 eV for the majority spin and 2.77 eV for the minority spin, which add in squares. In these sums the two spins have 0.60 and 0.15 states per eV and atom, with root-mean-square velocities of 3.17 and 5.66 × 10⁵ m/s. With one relaxation time, the current's spin polarisation is 13%, in favour of the majority spin.", "The remaining notes are on the crystal's structure and ground state.", "The magnetic order is undecided, since the lowest states are too close to rank with confidence. DFT often gives a metal weak moments that the real one lacks, so this one's may not be real."]}, "run_times": {"this_property": ["r²SCAN single point with band energies, 8 runs (10 atoms, 576 k-points, spin-polarised): from 16 s (bands at 63 k-points) to 49 s (bands at 320 k-points) on 16 vCPUs, summing to 3.9 min.", "BoltzTraP2, band interpolation and Boltzmann transport, 4 runs (10 atoms, 23 bands): from 7 s (63 irreducible k-points) to 14 s (840 irreducible k-points) on 4 vCPUs (AMD EPYC), summing to 36 s.", "Together these used 65 vCPU-minutes."]}}